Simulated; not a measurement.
{"formula": "KI", "space_group": "Fm-3m", "property": "an insulator's quasiparticle gap, as photoemission measures it", "method": {"name": "a repeat of G₀W₀, starting from the crystal as relaxed in r²SCAN+rVV10", "program": "VASP 6.6.1", "settings": {"start": "r²SCAN"}, "as_run": ["G₀W₀ was repeated only on a coarser k-mesh and with the smaller bases, with no estimate of the repeat's own error. The corrections for finer meshes and for the largest basis are our DFT code's in both results, and are unchecked."], "by_quantity": ["band gap, least direct gap: G₀W₀ from r²SCAN"], "the_first_calculation_in_general": "One step of many-body perturbation theory corrects a starting functional's band edges for screened exchange and correlation. Excitons, phonons and spin–orbit coupling, which usually lower absorption edges, are left out. Started from r²SCAN it averaged 0.1 eV above 24 simple solids' measured gaps, and started from HSE06 0.3, scattering by 0.2. From r²SCAN, shallow filled d levels left gaps too narrow, by 1.4 eV in CuCl and 0.5 in ZnO, probably partly because our basis is incomplete. Our DFT code calculates the quasiparticle levels. Our own scripts extrapolate them in plane waves and k-points, interpolate the corrections onto the crystal's denser bands, and for heavy atoms may estimate spin–orbit coupling from its effect in r²SCAN."}, "notes": ["VASP repeated G₀W₀ from r²SCAN on the ground state's structure, with its own PAW files, on 27 k-points. VASP also repeated the runs that extrapolate the basis, up to a cutoff of 260 eV in the screening, on a coarse mesh. The corrections for finer meshes and higher cutoffs are our DFT code's."], "caution": "Some of these results are doubtful; see the notes after them.", "structure": {"cell": {"a": 7.006}, "sites": [["K", "4a", 0, 0, 0], ["I", "4b", 0.5, 0.5, 0.5]], "relaxed_in": "r²SCAN+rVV10", "starting_structure": "a measured one from the Crystallography Open Database"}, "values": {"band_gap_by_G₀W₀_from_r²SCAN_in_eV": 6.64, "least_direct_gap_by_G₀W₀_from_r²SCAN_in_eV": 6.64, "excess_of_the_least_direct_gap_over_the_band_gap_by_G₀W₀_from_r²SCAN_in_eV": 0}, "notes_on_the_results": {"notes": ["Band gap by G₀W₀: 6.64 eV with VASP's runs in place of those of our DFT code, against 6.58 from our DFT code alone.", "G₀W₀ was repeated only on a coarser k-mesh and with the smaller bases, with no estimate of the repeat's own error. The corrections for finer meshes and for the largest basis are our DFT code's in both results, and are unchecked."]}, "run_times": {"this_calculation": ["VASP, G₀W₀@r²SCAN quasiparticle energies with their ground state, 4 runs (2 atoms): from 37 s (2×2×2 k-mesh, 208 bands, 100 eV screening cutoff) to 2.9 min (2×2×2 k-mesh, 832 bands, 260 eV screening cutoff) on 16 vCPUs, summing to 5.1 min."]}}